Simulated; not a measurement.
{"formula": "Y2Ni2Ag", "space_group": "Cmmm", "property": "electric field gradients and quadrupole couplings", "method": {"name": "r²SCAN", "program": "our DFT code", "known_error": "In our tests on 74 crystals, 83 quadrupole couplings of various elements lay typically 10% from the measured ones, and within 25% four times in five, though small ones can be far off."}, "notes": ["The gradients are for atoms at rest. Vzz is the tensor's principal value of largest size. A coupling is the size of eQVzz/h, for the isotope's tabulated quadrupole moment Q (Stone, IAEA, INDC(NDS)-0833, 2021).", "The gradient at Ni is less sure than the known error says. In our repeats of gradients over 0.3 × 10²¹ V/m² that passed our other checks, our DFT code's and VASP's sizes differed by over a quarter at 17 of 48 sites of Ni and 12 of 44 of Ir, against 4% of all others."], "caution": "Some of these results are doubtful; see the notes after them.", "structure": {"cell": {"a": 3.86, "b": 13.78, "c": 3.663}, "sites": [["Y", "4i", 0, 0.1338, 0], ["Ni", "4j", 0, 0.2998, 0.5], ["Ag", "2c", 0.5, 0, 0.5]], "relaxed_in": "r²SCAN", "starting_structure": "a calculated one, made by putting other elements into a structure from the Materials Project or the Crystallography Open Database and relaxing it with the learned potential PET-OMat"}, "values": {"sites": {"Y": {"Vzz_1e21_V_per_m2": 3.59, "asymmetry": 0.85}, "Ni": {"Vzz_1e21_V_per_m2": 4.84, "asymmetry": 0.35, "Vzz_axis": "along c", "isotope": "61Ni", "quadrupole_coupling_size_MHz": 19.0, "highest_NQR_line_MHz": 9.66}, "Ag": {"Vzz_1e21_V_per_m2": -10.8, "asymmetry": 0.3}}}, "ground_state": {"method": "r²SCAN", "program": "our DFT code", "energy_above_hull_meV_per_atom": 0, "magnetic_order": "none"}, "notes_on_the_results": {"notes": ["By Löwdin's projections, Ni's d orbitals hold 8.92 electrons, and dxy + dx²−y² − (dxz + dyz)/2 − dz² is −0.01, with z along the axis of Vzz. These counts move charge from anions to cations, so they compare only between sites with like neighbours, and to about 0.03 electron. A positive imbalance makes Vzz more positive, but uneven p orbitals, which aren't counted, often outweigh it.", "At Y and Ag, a coarser mesh of k-points may change the gradient by up to a quarter, or by 0.04 × 10²¹ V/m² where it is small.", "Where the asymmetry is near 1, Vzz's sign and axis say little."]}, "run_times": {"this_property": ["Our DFT code, r²SCAN single point with electric field gradients (5 atoms, 4,116 k-points): 15 s on 16 vCPUs (AMD EPYC).", "Our DFT code, r²SCAN single point with electric field gradients (5 atoms, 1,872 k-points): 45 s on 4 vCPUs (AMD EPYC).", "Our DFT code, r²SCAN single point (5 atoms, 896 k-points): 26 s on 4 vCPUs (AMD EPYC).", "Together these used 8.7 vCPU-minutes."]}}